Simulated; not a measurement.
{"formula": "CdBeTe2", "space_group": "Pmc2_1", "property": "electric field gradients and quadrupole couplings", "method": {"name": "r²SCAN+rVV10", "program": "dft", "known_error": "In our tests on 74 crystals, 83 quadrupole couplings of various elements lay typically 10% from the measured ones, and within 25% four times in five, though small ones can be far off."}, "notes": ["The gradients are for atoms at rest. Vzz is the tensor's principal value of largest size. A coupling is the size of eQVzz/h, for the isotope's tabulated quadrupole moment Q (Stone, IAEA, INDC(NDS)-0833, 2021). A site's number counts its element's sites in the structure's order.", "Spin–orbit coupling is left out, which can move the gradients at and beside Te. In our tests it moved some heavy elements' by next to nothing, and Bi's in Bi₂Se₃ by over half.", "The remaining notes are on the crystal's structure and ground state.", "The gap in r²SCAN+rVV10 is typically 20 to 30% too narrow, by our tests.", "With spin–orbit coupling a gap in r²SCAN+rVV10 is usually too narrow, so it needn't be nearer the real one than the gap without."], "caution": "Some of these results are doubtful; see the notes after them.", "structure": {"cell": {"a": 4.213, "b": 7.512, "c": 7.067}, "sites": [["Cd", "2a", 0, 0.1721, 0], ["Be", "2b", 0.5, 0.343, 0.4931], ["Te", "2a", 0, 0.1895, 0.3964], ["Te", "2b", 0.5, 0.3661, 0.8405]], "relaxed_in": "r²SCAN+rVV10", "starting_structure": "a calculated one from the Alexandria database"}, "values": {"sites": {"Cd": {"Vzz_1e21_V_per_m2": -3.3, "asymmetry": 0.48}, "Be": {"Vzz_1e21_V_per_m2": -0.067, "asymmetry": 0.91, "Vzz_axis": "at 24° to its shortest bond (to Te)", "isotope": "9Be", "quadrupole_coupling_size_MHz": 0.085, "highest_NQR_line_MHz": 0.048}, "Te1": {"Vzz_1e21_V_per_m2": -0.71, "asymmetry": 0.72}, "Te2": {"Vzz_1e21_V_per_m2": -8.69, "asymmetry": 0.63}}}, "ground_state": {"method": "r²SCAN+rVV10", "program": "dft", "energy_above_hull_meV_per_atom": 40, "magnetic_order": "none"}, "notes_on_the_results": {"notes": ["Where the asymmetry is near 1, Vzz's sign and axis say little.", "The remaining notes are on the crystal's structure and ground state.", "Another structure of this formula, one built by analogy in space group I-42d, lies 22 meV per atom below the crystal."]}, "run_times": {"this_property": ["r²SCAN+rVV10 single point with electric field gradients (8 atoms, 168 k-points): 24 s on 4 vCPUs (AMD EPYC)."]}}